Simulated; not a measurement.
{"formula": "Hg2Ge2AsP3", "space_group": "C2", "property": "a calculation that gave no result", "of": {"calculation": "the study of a defect in DD-RSH-CAM", "settings": {"put": "vacancy", "on": "As"}}, "method": {"name": "the study of a defect in DD-RSH-CAM, for the crystal as relaxed in r²SCAN", "program": "dft"}, "notes": ["The remaining notes are on the crystal's structure and ground state.", "The ground state's two gaps alone don't show whether spin–orbit coupling has inverted the bands."], "caution": "The crystal's structure or ground state is in some doubt; see the notes after the results.", "structure": {"cell": {"a": 12.421, "b": 5.773, "c": 5.803, "beta": 117.37}, "sites": [["Hg", "4c", 0.1303, 0, 0.8684], ["Ge", "4c", 0.1263, 0.4854, 0.38], ["As", "2a", 0, 0.7164, 0], ["P", "2b", 0, 0.2701, 0.5], ["P", "4c", 0.2494, 0.2365, 0.282]], "relaxed_in": "r²SCAN", "starting_structure": "a calculated one from the Open Quantum Materials Database"}, "ground_state": {"method": "r²SCAN", "program": "dft", "energy_above_hull_meV_per_atom": 22, "magnetic_order": "none"}, "notes_on_the_results": {"notes": ["In r²SCAN the crystal has almost no gap, so it has no permittivity from which to take a share of exact exchange.", "The remaining notes are on the crystal's structure and ground state.", "In r²SCAN, a gap as narrow as this crystal's is often half the real one, or less."]}}